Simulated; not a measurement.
{"material": "amorphous Al₂SiO₅", "defect": "Ge in place of Al", "method": "These results are calculated by density functional theory, in the hybrid HSE06 unless a key names another functional. The film is modelled by 6 periodic cells, with no surface, which were chosen from 8 for a low energy, a wide gap and few dangling bonds. First the learned potential PET-MAD-S 1.6 quenched them from the melt at about 70 K/ps, with springs to keep hot anions from pairing. r²SCAN then aged each by keeping whichever of over 100 local disturbances lowered it, and r²SCAN+rVV10 relaxed it to zero stress. Plain r²SCAN then relaxed its atoms once more. Each site is a random Al atom of a cell. The film only relaxes about the defect, and isn't melted or annealed with it, so an impurity that was there during growth may be bonded otherwise. Our plane-wave PAW DFT code relaxed each charge at fixed volume and spin, first in r²SCAN (500 eV) from distorted starts and from the neighbouring charges' structures, and then in HSE06 (450 eV) from the best of those, at the k-point (¼, ¼, ¼), with Γ too for the band edges. Spin–orbit coupling and zero-point motion are left out. Charged cells have Kumagai and Oba's correction, and vertical levels that of Gake et al., both in our own code, with the film's dielectric constants from perturbation theory in r²SCAN, at Γ in one to three of its cells.", "known_error": "In our tests, mostly on vacancies, H and main-group guests in oxides and nitrides, a site's thermodynamic level in HSE06 moved by 0.05 eV in VASP at the same structures (root mean square), by 0.2 in a cell four times as large, and by 0.2 with 60% more starts, which moved a mean of six sites by 0.1. Most hardly moved, and a few by 1 eV or more. Those starts moved HSE06's vertical levels by 0.4 eV, and formation energies in both HSE06 and r²SCAN by 0.2, apart from two sites in Si₃N₄. Where we compared them, HSE06's gaps of such cells lay from about 1.5 eV under measured ones (SiO₂ and AlN) to about 1 over (Nb₂O₅), so whether a level near an edge is in a real film's gap isn't settled.", "check_against_measurements": "In HSE06, eleven vertical levels in amorphous oxides were 0.9 eV from measured absorption, photoemission and detrapping energies (root mean square), which misses our bar of 0.6, though an absorption also has the attraction that these leave out. The error in a change was 1.2 eV, against 2.1 for predicting none. HSE06's thermodynamic levels in two silicate glasses failed against redox potentials in melts: under 80% of pairs were in order, and changes were worse than predicting none. A melt compensates each charge and these cells don't, and the errors follow the defect's charge, by about 1 eV for each unit.", "warnings": ["Some of these results are doubtful; see the notes after them."], "definitions": "A level is the Fermi level at which two relaxed charges are equal in energy, whatever barrier lies between them. A vertical level keeps the atoms of its first charge, and has no attraction between electron and hole. Each method's edges are its own highest filled and lowest empty levels of the same cell with nothing added. They can be tail states, and they and the film's own traps can lie on the miscoordinated atoms that a fast quench leaves. U is the level at which a charge gains an electron less that at which it loses one. It is given only at sites where every carrier is on or beside the defect, and the spin on the Ge changes in both steps with no bond between anions made or broken, so its mean needn't be the difference of the mean levels. A carrier counts as spread if under about half of it lies in a sphere of 15 atoms' volume. So small a cell can't hold a shallow, hydrogen-like state. A state with no unpaired electron is spin-restricted. Each method has its own state of each charge, which is the lowest that it found, except that one with a spread carrier has to be 0.7 eV lower to count, and one with a carrier trapped elsewhere 0.5 eV. Charges that weren't tried can be lower, as the film itself can trap further carriers. A bond is any contact within 0.45 Å of the covalent radii's sum that no third atom bridges at over 80°. Formation energies have the Fermi level at the method's own valence edge, and exchange atoms with Ge and fcc Al. They leave out what the glass itself gained, where undoing the defect shows a gain. If the Ge held all the change, its formal valence would be the charge plus 3. An atom's spin or share is that in its Voronoi cell.", "charges_tried": ["+1", "0", "−1"], "site": "1 of 6", "place_angstrom": [4.69, -0.07, 9.98], "bonds_of_the_Al_that_was_there_in_r2scan": "O at 1.69, O at 1.75, O at 1.76, O at 1.79 Å", "the_host_cells_atoms_by_number_of_bonds_in_r2scan": {"Al": {"4": 12, "5": 13, "6": 3}, "O": {"2": 24, "3": 45, "4": 1}, "Si": {"4": 14}}, "structure_before_relaxing_made_from_the_r2scan_host": {"lattice_angstrom": [[10.888, -0.079, 0.118], [-0.082, 11.377, -0.015], [0.118, -0.008, 10.495]], "positions_angstrom": {"Al1": [5.5, 3.49, 6.56], "Al2": [3.25, 6.73, 4.83], "Al3": [6.66, 0.63, 7.4], "Al4": [4.6, 1.28, 4.13], "Al5": [5.58, 9.27, 8.54], "Al6": [2.95, 8.2, 7.09], "Al7": [7.07, 10.8, 4.66], "Al8": [3.41, 3.93, 8.96], "Al9": [7.32, 7.3, 9.79], "Al10": [5.55, 6.61, 2.05], "Al11": [2.22, 10.09, 4.27], "Al12": [3.29, 8.35, 0.02], "Al13": [9.61, 1.82, 4.29], "Al14": [3.8, 2.05, 1.01], "Al15": [4.62, 9.95, 5.51], "Al16": [9.02, 7.96, 2.28], "Al17": [9.33, 3.24, 0.22], "Al18": [4.74, 3.98, 3.48], "Al19": [0.73, 3.46, 8.5], "Al20": [0.29, 7.69, 0.63], "Al21": [0.45, 5.85, 3.08], "Al22": [9.62, 0.6, 8.81], "Al23": [5.57, 4.76, 10.39], "Al24": [9.42, -0.14, 6.18], "Al25": [1.47, 1.46, 10.24], "Al26": [2.8, 3.67, 5.83], "Al27": [2.96, 6.21, 1.85], "O28": [5.91, 11.35, 5.91], "O29": [1.87, 6.25, 0.49], "O30": [9.1, 10.78, 9.96], "O31": [1.72, 8.86, 0.59], "O32": [4.51, 9.3, 7.14], "O33": [0.99, 4.33, 2.47], "O34": [4.35, 5.15, 2.04], "O35": [3.22, 8.73, 5.03], "O36": [10.42, 9.11, 1.55], "O37": [6.43, 4.31, 2.99], "O38": [10.54, 5.6, 7.31], "O39": [1.7, 6.98, 6.1], "O40": [3.65, 11.17, 4.59], "O41": [5.31, 0.79, 0.88], "O42": [8.51, 4.02, 7.63], "O43": [0.67, 11.32, 0.34], "O44": [1.83, 0.62, 6.98], "O45": [5.75, 11.18, 8.64], "O46": [1.2, 3.31, 6.74], "O47": [8.55, 3.14, 4.03], "O48": [3.86, 3.46, 7.25], "O49": [7.46, 1.96, 1.91], "O50": [10.23, 4.3, 9.44], "O51": [8.65, 0.37, 4.58], "O52": [5.95, 7.41, 8.39], "O53": [0.13, 1.73, 8.78], "O54": [10.65, 5.82, 4.75], "O55": [7.1, 9.13, 9.48], "O56": [8.29, 8.26, 0.65], "O57": [6.04, 5.1, 6.8], "O58": [0.31, 7.16, 9.46], "O59": [4.07, 7.54, 1.37], "O60": [4.59, 5.35, 8.96], "O61": [3.29, 0.87, 10.16], "O62": [10.76, 2.5, 0.82], "O63": [1.71, 10.34, 2.67], "O64": [2.11, 6.65, 3.3], "O65": [5.18, 2.76, 5.01], "O66": [10.33, 6.69, 2.04], "O67": [6.23, 6.29, 0.43], "O68": [0.82, 10.29, 5.3], "O69": [8.49, 6.39, 8.93], "O70": [5.0, 6.9, 3.96], "O71": [6.0, 9.29, 4.45], "O72": [4.32, 2.37, 2.73], "O73": [2.09, 2.12, 1.46], "O74": [2.94, 7.51, 8.95], "O75": [10.37, 10.71, 7.55], "O76": [4.47, 9.56, 9.96], "O77": [8.22, 9.8, 5.94], "O78": [1.95, 5.09, 8.53], "O79": [2.09, 2.92, 9.43], "O80": [8.64, 4.15, 1.52], "O81": [7.24, 10.61, 1.37], "O82": [10.53, 1.4, 5.81], "O83": [4.4, 3.42, 10.45], "O84": [9.08, 8.65, 3.85], "O85": [10.01, 7.87, 6.25], "O86": [4.07, 6.78, 6.61], "O87": [3.51, 4.82, 4.71], "O88": [7.44, 7.35, 5.41], "O89": [6.46, 2.4, 7.64], "O90": [2.37, 2.19, 4.96], "O91": [6.1, 0.36, 3.41], "O92": [8.39, 0.65, 7.43], "O93": [6.95, 4.0, 9.73], "O94": [1.82, 9.41, 7.62], "O95": [7.05, 7.41, 2.75], "O96": [10.97, 1.81, 3.29], "O97": [8.54, 2.11, 9.55], "Si98": [5.19, 6.17, 7.63], "Si99": [6.59, 0.62, 1.87], "Si100": [9.37, 5.23, 8.34], "Si101": [0.11, 6.65, 5.99], "Si102": [1.21, 1.78, 6.04], "Si103": [7.61, 3.11, 8.62], "Si104": [8.76, 8.36, 5.39], "Si105": [0.76, 2.8, 2.06], "Si106": [6.39, 7.7, 4.22], "Si107": [1.0, 10.53, 6.9], "Si108": [7.76, 3.45, 2.67], "Si109": [1.74, 6.44, 9.34], "Si110": [7.97, 9.81, 0.13], "Si111": [0.88, 10.13, 1.33], "Ge112": [4.69, -0.07, 9.98]}}, "gap_in_hse06_ev": 5.77, "gap_in_r2scan_ev": 4.63, "levels": [{"charges": "+1/0", "above_valence_edge_in_hse06_ev": 3.76, "below_conduction_edge_in_hse06_ev": 2.01, "above_valence_edge_in_r2scan_ev": 2.76}, {"charges": "0/−1", "above_valence_edge_in_hse06_ev": 3.08, "below_conduction_edge_in_hse06_ev": 2.69, "above_valence_edge_in_r2scan_ev": 2.13}, {"charges": "+1/−1", "above_valence_edge_in_hse06_ev": 3.42, "below_conduction_edge_in_hse06_ev": 2.35, "above_valence_edge_in_r2scan_ev": 2.44}], "vertical_levels": [{"from_charge": "0", "to_charge": "+1", "above_valence_edge_in_hse06_ev": 1.0, "below_conduction_edge_in_hse06_ev": 4.77}, {"from_charge": "0", "to_charge": "−1", "above_valence_edge_in_hse06_ev": 5.18, "below_conduction_edge_in_hse06_ev": 0.59}, {"from_charge": "−1", "to_charge": "0", "above_valence_edge_in_hse06_ev": 1.05, "below_conduction_edge_in_hse06_ev": 4.72}], "u_by_charge_in_hse06_ev": {"0": -0.68}, "states_in_hse06": [{"charge": "+1", "unpaired_electrons": 0, "lowest_of_the_charges_tried_at_fermi_levels": "below 3.42 eV", "formation_energy_in_r2scan_ev": 2.88, "correction_included_in_hse06_ev": 0.34, "bonds_of_the_added_Ge": "O at 1.68, O at 1.75, O at 1.76, O at 1.79 Å", "unpaired_electrons_tried_in_either_method": [0], "starts": {"HSE06": 1, "r²SCAN": 10}, "largest_force_ev_per_angstrom": 0.009, "relaxed_positions_of_atoms_that_moved_over_0.15_angstrom": {"Al25": [1.29, 1.53, 10.26]}}, {"charge": "0", "unpaired_electrons": 1, "carriers": "on or beside the defect", "formation_energy_in_r2scan_ev": 5.64, "bonds_of_the_added_Ge": "O at 1.78, O at 1.83, O at 1.95, O at 1.95 Å", "atoms_with_most_spin": [{"atom": "Ge112", "spin": 0.49}, {"atom": "O61", "spin": 0.19, "from_the_added_atom_angstrom": 1.8, "bonds": "Ge at 1.78, Al at 1.86, Al at 1.95 Å"}, {"atom": "O45", "spin": 0.18, "from_the_added_atom_angstrom": 1.9, "bonds": "Al at 1.71, Al at 1.86, Ge at 1.95 Å"}], "other_minima": [{"uncorrected_energy_over_this_in_hse06_ev": 0.14, "unpaired_electrons": 1}], "unpaired_electrons_tried_in_either_method": [1], "starts": {"HSE06": 2, "r²SCAN": 11}, "largest_force_ev_per_angstrom": 0.023, "relaxed_positions_of_atoms_that_moved_over_0.15_angstrom": {"Al4": [4.74, 1.22, 4.15], "Al10": [5.88, 6.1, 2.28], "Al12": [3.27, 8.51, -0.03], "Al25": [1.37, 1.49, 10.35], "Al27": [3.1, 6.42, 1.85], "O30": [9.07, 10.65, 9.84], "O31": [1.66, 8.99, 0.48], "O33": [0.91, 4.36, 2.62], "O43": [0.47, 11.43, 0.52], "O45": [6.06, 11.03, 8.55], "O55": [7.02, 9.0, 9.63], "O59": [4.09, 7.69, 1.25], "O61": [3.13, 0.69, 10.51], "O67": [6.26, 6.13, 0.53], "O70": [5.11, 6.81, 4.0], "O76": [4.4, 9.72, 9.78], "O78": [1.94, 5.03, 8.69], "O79": [2.15, 2.76, 9.36], "O95": [7.23, 7.21, 2.86], "Ge112": [4.57, 0.16, 9.61]}}, {"charge": "−1", "unpaired_electrons": 0, "carriers": "on or beside the defect", "lowest_of_the_charges_tried_at_fermi_levels": "above 3.42 eV", "formation_energy_in_r2scan_ev": 7.76, "correction_included_in_hse06_ev": 0.24, "bonds_of_the_added_Ge": "O at 1.80, O at 1.91 Å", "unpaired_electrons_tried_in_either_method": [0, 2], "starts": {"HSE06": 2, "r²SCAN": 28}, "largest_force_ev_per_angstrom": 0.009, "relaxed_positions_of_atoms_that_moved_over_0.15_angstrom": {"Al4": [4.75, 1.23, 4.14], "Al9": [7.21, 7.13, 9.8], "Al10": [5.99, 6.07, 2.31], "Al11": [2.34, 10.06, 4.19], "Al12": [3.07, 8.56, -0.08], "Al14": [3.87, 1.92, 1.02], "Al16": [9.08, 8.05, 2.46], "Al20": [-0.19, 7.99, 0.48], "Al21": [0.56, 6.0, 3.02], "Al27": [3.13, 6.4, 1.78], "O29": [2.02, 5.97, 0.53], "O30": [9.01, 10.6, 9.74], "O31": [1.4, 8.98, 0.39], "O33": [0.85, 4.35, 2.67], "O35": [3.34, 8.69, 4.91], "O36": [10.35, 9.33, 1.84], "O41": [5.38, 0.92, 0.86], "O43": [0.47, 11.48, 0.52], "O45": [6.14, 10.91, 8.58], "O54": [10.67, 6.12, 4.66], "O55": [6.88, 8.89, 9.9], "O56": [8.65, 8.25, 0.64], "O58": [0.25, 7.02, 9.57], "O59": [3.94, 7.78, 1.18], "O61": [3.15, 0.69, 10.4], "O62": [10.84, 2.68, 0.79], "O63": [1.9, 10.32, 2.57], "O66": [10.38, 6.85, 2.05], "O67": [6.27, 6.14, 0.55], "O68": [0.94, 10.25, 5.2], "O70": [5.2, 6.8, 3.97], "O73": [2.14, 2.28, 1.47], "O74": [2.79, 7.49, 8.96], "O76": [4.17, 9.72, 9.63], "O77": [8.17, 9.9, 6.05], "O79": [2.14, 2.74, 9.29], "O84": [8.98, 8.81, 3.99], "O85": [10.02, 7.99, 6.36], "O92": [8.46, 0.81, 7.37], "O95": [7.3, 7.28, 2.84], "Si104": [8.73, 8.46, 5.53], "Si109": [1.7, 6.34, 9.51], "Ge112": [3.96, 0.09, 8.91]}}], "notes_on_the_results": {"warnings": ["HSE06 often shares a hole between two O in silica, as at five of our six sites of Al there, where spin resonance finds it on one."]}}